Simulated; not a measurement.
{"material": "amorphous Zn₀.₈Hf₀.₂O₁.₂ on GaN", "family": "amorphous insulators on GaN and silicon carbide", "design": {"channel": "GaN", "host": "Zn", "guest": "Hf", "share": 0.2, "nitrogen": 0}, "what": "one periodic stack of amorphous Zn₀.₈Hf₀.₂O₁.₂ and GaN(0001), with two interfaces", "formula": "Ga120Hf12Zn48H18N120O81", "method": "Quenched from the melt with the learned potential PET-MAD, and partly relaxed in r²SCAN with the channel's inner planes held. The barriers use this stack's line-up, HSE06 edges for the channel, and dielectric-dependent PBE0 edges for the vibrating glass. The channel is two mirrored halves, whose backs are capped with hydrogen and face each other across a gap.", "check_against_measurements": {"summary": "Barriers for holes were compared with 18 photoemission values from three groups, mostly of simple oxides on GaN. A change of insulator within one group's values was 0.63 eV off, against 1.03 eV for predicting no change, but among the metal oxides alone it was hardly better than predicting no change. Barriers for electrons failed the same check (1.6 eV off, no better than no change), and oxynitrides, the interface's own dipole and the other properties are unchecked.", "properties": {"barrier for holes": {"bar": "missed, with an error in a change of 0.63 eV, where 0.5 was allowed and predicting no change gives 1.03", "least_change_taken_as_resolved": "0.65 eV"}}, "failed": {"barrier for electrons": "an error in a change of 1.63 eV, against a bar of 0.50 and 1.60 for predicting no change"}}, "known_limit": "Against 12 measured cases on GaN and SiC, ten of this method's conduction edges were within about 0.8 eV, as often high as low. MgO's was about 3 eV too low, and that of an oxide of Al and Ti 1.5 eV too high. So a change in the barrier for electrons between insulators was no better than predicting none.", "caveats": ["By our own rule, a cell is partly crystallised if its cations' strongest Bragg peak is over half a perfect crystal's. Glassy ones have 0.15 to 0.4 of it, and some lie between.", "The hybrid's gaps of these glasses can miss those of real films by about 2 eV either way. Silica's is 9.9 eV against a measured 8.9 (Afanas'ev and Stesmans, 2000), and MgO's barriers on GaN are 2.3 eV for holes and 0.1 for electrons, against a measured 1.2 and 2.8 (Supardan and colleagues, 2019)."], "against_photoemission": "This very pair wasn't compared. In the check's ZnO on GaN, the barrier for holes is 0.71 eV below one group's measured value. This design may miss by another amount.", "quench_ps": 15.0, "partly_crystallised": false, "strongest_bragg_peak_of_the_cations": 0.374, "barriers_ev": {"electrons": -0.058, "holes": 0.911}, "r2scan_gap_at_one_k_point_ev": 2.41, "largest_force_left_ev_angstrom": 0.118, "structure_from_learned_potential": {"lattice_angstrom": [[9.567, 5.524, 0.0], [-9.567, 5.524, 0.0], [0.0, 0.0, 46.674]], "sites_fractional": [["Ga", 0.9984, 0.5023, 0.6025], ["Ga", 0.166, 0.8348, 0.5993], ["Ga", 0.0013, 0.0037, 0.6], ["Ga", 0.1635, 0.3343, 0.6011], ["Ga", 0.334, 0.6707, 0.6025], ["Ga", 0.3336, 0.1693, 0.6005], ["Ga", 0.4965, 0.4997, 0.5999], ["Ga", 0.6671, 0.8365, 0.6006], ["Ga", 0.5014, 0.0034, 0.5995], ["Ga", 0.6679, 0.3404, 0.6006], ["Ga", 0.8335, 0.6705, 0.6006], ["Ga", 0.832, 0.1718, 0.6015], ["N", 0.1664, 0.6668, 0.5877], ["N", 0.3334, 0.003, 0.587], ["N", 0.1682, 0.1702, 0.5869], ["N", 0.3305, 0.5023, 0.588], ["N", 0.5003, 0.8356, 0.587], ["N", 0.499, 0.3346, 0.5867], ["N", 0.665, 0.6676, 0.5875], ["N", 0.8337, 0.0052, 0.5875], ["N", 0.6676, 0.1728, 0.5873], ["N", 0.834, 0.5049, 0.5871], ["N", 0.9986, 0.8354, 0.5868], ["N", 0.9989, 0.3363, 0.5879], ["Ga", 0.1667, 0.6659, 0.5459], ["Ga", 0.3334, 0.0006, 0.5452], ["Ga", 0.1671, 0.1673, 0.5453], ["Ga", 0.3327, 0.5005, 0.5458], ["Ga", 0.4997, 0.8331, 0.5455], ["Ga", 0.5, 0.3332, 0.5452], ["Ga", 0.6667, 0.6668, 0.5455], ["Ga", 0.8333, 0.0009, 0.5456], ["Ga", 0.6672, 0.1677, 0.5455], ["Ga", 0.8338, 0.5007, 0.5456], ["Ga", 0.9996, 0.8334, 0.5452], ["Ga", 0.9998, 0.3339, 0.5459], ["N", 0.0, 0.5, 0.5318], ["N", 0.1667, 0.8333, 0.5318], ["N", 0.0, 0.0, 0.5318], ["N", 0.1667, 0.3333, 0.5318], ["N", 0.3333, 0.6667, 0.5318], ["N", 0.3333, 0.1667, 0.5318], ["N", 0.5, 0.5, 0.5318], ["N", 0.6667, 0.8333, 0.5318], ["N", 0.5, 0.0, 0.5318], ["N", 0.6667, 0.3333, 0.5318], ["N", 0.8333, 0.6667, 0.5318], ["N", 0.8333, 0.1667, 0.5318], ["Ga", 0.0, 0.5, 0.4899], ["Ga", 0.1667, 0.8333, 0.4899], ["Ga", 0.0, 0.0, 0.4899], ["Ga", 0.1667, 0.3333, 0.4899], ["Ga", 0.3333, 0.6667, 0.4899], ["Ga", 0.3333, 0.1667, 0.4899], ["Ga", 0.5, 0.5, 0.4899], ["Ga", 0.6667, 0.8333, 0.4899], ["Ga", 0.5, 0.0, 0.4899], ["Ga", 0.6667, 0.3333, 0.4899], ["Ga", 0.8333, 0.6667, 0.4899], ["Ga", 0.8333, 0.1667, 0.4899], ["N", 0.1667, 0.6667, 0.4761], ["N", 0.3333, 1.0, 0.4761], ["N", 0.1667, 0.1667, 0.4761], ["N", 0.3333, 0.5, 0.4761], ["N", 0.5, 0.8333, 0.4761], ["N", 0.5, 0.3333, 0.4761], ["N", 0.6667, 0.6667, 0.4761], ["N", 0.8333, 1.0, 0.4761], ["N", 0.6667, 0.1667, 0.4761], ["N", 0.8333, 0.5, 0.4761], ["N", 0.0, 0.8333, 0.4761], ["N", 1.0, 0.3333, 0.4761], ["Ga", 0.1667, 0.6667, 0.4342], ["Ga", 0.3333, 1.0, 0.4342], ["Ga", 0.1667, 0.1667, 0.4342], ["Ga", 0.3333, 0.5, 0.4342], ["Ga", 0.5, 0.8333, 0.4342], ["Ga", 0.5, 0.3333, 0.4342], ["Ga", 0.6667, 0.6667, 0.4342], ["Ga", 0.8333, 1.0, 0.4342], ["Ga", 0.6667, 0.1667, 0.4342], ["Ga", 0.8333, 0.5, 0.4342], ["Ga", 0.0, 0.8333, 0.4342], ["Ga", 1.0, 0.3333, 0.4342], ["N", 0.0, 0.5, 0.4205], ["N", 0.1667, 0.8333, 0.4205], ["N", 0.0, 0.0, 0.4205], ["N", 0.1667, 0.3333, 0.4205], ["N", 0.3333, 0.6667, 0.4205], ["N", 0.3333, 0.1667, 0.4205], ["N", 0.5, 0.5, 0.4205], ["N", 0.6667, 0.8333, 0.4205], ["N", 0.5, 0.0, 0.4205], ["N", 0.6667, 0.3333, 0.4205], ["N", 0.8333, 0.6667, 0.4205], ["N", 0.8333, 0.1667, 0.4205], ["Ga", 0.0, 0.5, 0.3786], ["Ga", 0.1667, 0.8333, 0.3786], ["Ga", 0.0, 0.0, 0.3786], ["Ga", 0.1667, 0.3333, 0.3786], ["Ga", 0.3333, 0.6667, 0.3786], ["Ga", 0.3333, 0.1667, 0.3786], ["Ga", 0.5, 0.5, 0.3786], ["Ga", 0.6667, 0.8333, 0.3786], ["Ga", 0.5, 0.0, 0.3786], ["Ga", 0.6667, 0.3333, 0.3786], ["Ga", 0.8333, 0.6667, 0.3786], ["Ga", 0.8333, 0.1667, 0.3786], ["N", 0.1667, 0.6667, 0.3648], ["N", 0.3333, 1.0, 0.3648], ["N", 0.1667, 0.1667, 0.3648], ["N", 0.3333, 0.5, 0.3648], ["N", 0.5, 0.8333, 0.3648], ["N", 0.5, 0.3333, 0.3648], ["N", 0.6667, 0.6667, 0.3648], ["N", 0.8333, 1.0, 0.3648], ["N", 0.6667, 0.1667, 0.3648], ["N", 0.8333, 0.5, 0.3648], ["N", 0.0, 0.8333, 0.3648], ["N", 1.0, 0.3333, 0.3648], ["H", 0.3333, 1.0, 0.343], ["H", 0.1667, 0.1667, 0.343], ["H", 0.3333, 0.5, 0.343], ["H", 0.5, 0.8333, 0.343], ["H", 0.6667, 0.6667, 0.343], ["H", 0.6667, 0.1667, 0.343], ["H", 0.8333, 0.5, 0.343], ["H", 0.0, 0.8333, 0.343], ["H", 1.0, 0.3333, 0.343], ["Ga", 0.001, 0.4995, 0.9999], ["Ga", 0.1652, 0.8272, 0.0011], ["Ga", 0.9997, 0.9991, 0.0018], ["Ga", 0.1684, 0.3322, 0.9987], ["Ga", 0.3374, 0.6667, 0.9987], ["Ga", 0.333, 0.1623, 0.0023], ["Ga", 0.4984, 0.4953, 0.9985], ["Ga", 0.6673, 0.83, 0.0013], ["Ga", 0.4996, 0.9971, 0.9999], ["Ga", 0.6674, 0.3324, 0.9995], ["Ga", 0.8316, 0.6655, 0.9999], ["Ga", 0.8349, 0.1682, 0.0018], ["N", 0.1691, 0.6628, 0.0135], ["N", 0.3326, 0.9944, 0.0144], ["N", 0.1674, 0.1675, 0.0143], ["N", 0.3342, 0.4988, 0.0127], ["N", 0.5002, 0.8317, 0.0138], ["N", 0.501, 0.3317, 0.0135], ["N", 0.6635, 0.6611, 0.0138], ["N", 0.8329, 0.9995, 0.0144], ["N", 0.6654, 0.1654, 0.0138], ["N", 0.8342, 0.4988, 0.0134], ["N", 0.999, 0.8307, 0.0143], ["N", 0.0036, 0.3345, 0.0136], ["Ga", 0.1674, 0.6659, 0.0554], ["Ga", 0.3335, 0.999, 0.0559], ["Ga", 0.1668, 0.1675, 0.0559], ["Ga", 0.3337, 0.5, 0.0549], ["Ga", 0.4996, 0.8329, 0.0555], ["Ga", 0.5008, 0.334, 0.0555], ["Ga", 0.6661, 0.6654, 0.0555], ["Ga", 0.8332, 0.9999, 0.056], ["Ga", 0.6661, 0.1666, 0.0556], ["Ga", 0.8335, 0.4999, 0.0553], ["Ga", 0.9997, 0.8327, 0.0558], ["Ga", 0.0013, 0.334, 0.0555], ["N", 0.0, 0.5, 0.0694], ["N", 0.1667, 0.8333, 0.0694], ["N", 0.0, 0.0, 0.0694], ["N", 0.1667, 0.3333, 0.0694], ["N", 0.3333, 0.6667, 0.0694], ["N", 0.3333, 0.1667, 0.0694], ["N", 0.5, 0.5, 0.0694], ["N", 0.6667, 0.8333, 0.0694], ["N", 0.5, 0.0, 0.0694], ["N", 0.6667, 0.3333, 0.0694], ["N", 0.8333, 0.6667, 0.0694], ["N", 0.8333, 0.1667, 0.0694], ["Ga", 0.0, 0.5, 0.1113], ["Ga", 0.1667, 0.8333, 0.1113], ["Ga", 0.0, 0.0, 0.1113], ["Ga", 0.1667, 0.3333, 0.1113], ["Ga", 0.3333, 0.6667, 0.1113], ["Ga", 0.3333, 0.1667, 0.1113], ["Ga", 0.5, 0.5, 0.1113], ["Ga", 0.6667, 0.8333, 0.1113], ["Ga", 0.5, 0.0, 0.1113], ["Ga", 0.6667, 0.3333, 0.1113], ["Ga", 0.8333, 0.6667, 0.1113], ["Ga", 0.8333, 0.1667, 0.1113], ["N", 0.1667, 0.6667, 0.125], ["N", 0.3333, 1.0, 0.125], ["N", 0.1667, 0.1667, 0.125], ["N", 0.3333, 0.5, 0.125], ["N", 0.5, 0.8333, 0.125], ["N", 0.5, 0.3333, 0.125], ["N", 0.6667, 0.6667, 0.125], ["N", 0.8333, 1.0, 0.125], ["N", 0.6667, 0.1667, 0.125], ["N", 0.8333, 0.5, 0.125], ["N", 0.0, 0.8333, 0.125], ["N", 1.0, 0.3333, 0.125], ["Ga", 0.1667, 0.6667, 0.1669], ["Ga", 0.3333, 1.0, 0.1669], ["Ga", 0.1667, 0.1667, 0.1669], ["Ga", 0.3333, 0.5, 0.1669], ["Ga", 0.5, 0.8333, 0.1669], ["Ga", 0.5, 0.3333, 0.1669], ["Ga", 0.6667, 0.6667, 0.1669], ["Ga", 0.8333, 1.0, 0.1669], ["Ga", 0.6667, 0.1667, 0.1669], ["Ga", 0.8333, 0.5, 0.1669], ["Ga", 0.0, 0.8333, 0.1669], ["Ga", 1.0, 0.3333, 0.1669], ["N", 0.0, 0.5, 0.1807], ["N", 0.1667, 0.8333, 0.1807], ["N", 0.0, 0.0, 0.1807], ["N", 0.1667, 0.3333, 0.1807], ["N", 0.3333, 0.6667, 0.1807], ["N", 0.3333, 0.1667, 0.1807], ["N", 0.5, 0.5, 0.1807], ["N", 0.6667, 0.8333, 0.1807], ["N", 0.5, 0.0, 0.1807], ["N", 0.6667, 0.3333, 0.1807], ["N", 0.8333, 0.6667, 0.1807], ["N", 0.8333, 0.1667, 0.1807], ["Ga", 0.0, 0.5, 0.2226], ["Ga", 0.1667, 0.8333, 0.2226], ["Ga", 0.0, 0.0, 0.2226], ["Ga", 0.1667, 0.3333, 0.2226], ["Ga", 0.3333, 0.6667, 0.2226], ["Ga", 0.3333, 0.1667, 0.2226], ["Ga", 0.5, 0.5, 0.2226], ["Ga", 0.6667, 0.8333, 0.2226], ["Ga", 0.5, 0.0, 0.2226], ["Ga", 0.6667, 0.3333, 0.2226], ["Ga", 0.8333, 0.6667, 0.2226], ["Ga", 0.8333, 0.1667, 0.2226], ["N", 0.1667, 0.6667, 0.2363], ["N", 0.3333, 1.0, 0.2363], ["N", 0.1667, 0.1667, 0.2363], ["N", 0.3333, 0.5, 0.2363], ["N", 0.5, 0.8333, 0.2363], ["N", 0.5, 0.3333, 0.2363], ["N", 0.6667, 0.6667, 0.2363], ["N", 0.8333, 1.0, 0.2363], ["N", 0.6667, 0.1667, 0.2363], ["N", 0.8333, 0.5, 0.2363], ["N", 0.0, 0.8333, 0.2363], ["N", 1.0, 0.3333, 0.2363], ["H", 0.3333, 1.0, 0.2581], ["H", 0.1667, 0.1667, 0.2581], ["H", 0.3333, 0.5, 0.2581], ["H", 0.5, 0.8333, 0.2581], ["H", 0.6667, 0.6667, 0.2581], ["H", 0.6667, 0.1667, 0.2581], ["H", 0.8333, 0.5, 0.2581], ["H", 0.0, 0.8333, 0.2581], ["H", 1.0, 0.3333, 0.2581], ["O", 0.3469, 0.6682, 0.9582], ["O", 0.468, 0.2638, 0.9092], ["Hf", 0.4651, 0.5402, 0.7215], ["O", 0.0004, 0.5004, 0.9593], ["Zn", 0.8175, 0.7118, 0.7492], ["O", 0.3266, 0.7534, 0.8459], ["O", 0.5858, 0.3626, 0.7933], ["O", 0.8178, 0.1043, 0.8631], ["Zn", 0.6855, 0.0008, 0.9465], ["O", 0.4912, 0.3758, 0.6924], ["O", 0.6196, 0.6562, 0.6876], ["Zn", 0.5186, 0.6727, 0.9399], ["Zn", 0.0462, 0.5543, 0.8201], ["Zn", 0.1619, 0.503, 0.7001], ["O", 0.996, 0.8265, 0.915], ["Hf", 0.6278, 0.3465, 0.7219], ["Zn", 0.3549, 0.6713, 0.8119], ["O", 0.0199, 0.5637, 0.8605], ["Hf", 0.1541, 0.9758, 0.9403], ["O", 0.4726, 0.8265, 0.7873], ["O", 0.671, 0.0597, 0.738], ["O", 0.1859, 0.1701, 0.6921], ["O", 0.8412, 0.0064, 0.9179], ["Zn", 0.0864, 0.4614, 0.8827], ["O", 0.8544, 0.9012, 0.74], ["O", 0.6763, 0.8414, 0.64], ["Zn", 0.0042, 0.1733, 0.8767], ["Zn", 0.982, 0.1564, 0.6589], ["Zn", 0.3707, 0.7316, 0.7521], ["O", 0.7679, 0.9942, 0.7932], ["Zn", 0.141, 0.0829, 0.824], ["O", 0.0093, 0.0046, 0.9625], ["Zn", 0.3364, 0.8472, 0.6568], ["Zn", 0.7813, 0.4428, 0.7832], ["O", 0.3387, 0.1753, 0.6414], ["O", 0.1947, 0.2606, 0.8058], ["O", 0.8297, 0.4917, 0.9118], ["Zn", 0.1735, 0.5059, 0.9417], ["O", 0.5082, 0.9968, 0.9598], ["Hf", 0.3119, 0.3292, 0.6654], ["Zn", 0.0023, 0.0051, 0.7113], ["O", 0.9767, 0.6904, 0.7402], ["O", 0.1218, 0.6581, 0.6942], ["O", 0.1647, 0.5141, 0.7994], ["O", 0.3092, 0.9768, 0.9151], ["O", 0.3275, 0.1435, 0.9631], ["O", 0.678, 0.3685, 0.8531], ["O", 0.8291, 0.6753, 0.6415], ["Zn", 0.8661, 0.2335, 0.735], ["Zn", 0.0021, 0.1632, 0.9392], ["O", 0.0928, 0.0685, 0.8637], ["O", 0.5483, 0.7288, 0.7405], ["O", 0.6696, 0.8293, 0.962], ["O", 0.9108, 0.589, 0.805], ["O", 0.9788, 0.5012, 0.6414], ["Zn", 0.1698, 0.9999, 0.6601], ["O", 0.4006, 0.5201, 0.7999], ["Zn", 0.5531, 0.5075, 0.7826], ["O", 0.4612, 0.583, 0.8595], ["O", 0.172, 0.3339, 0.9582], ["O", 0.8273, 0.1789, 0.642], ["O", 0.4853, 0.4808, 0.6398], ["Hf", 0.4896, 0.0158, 0.7137], ["Zn", 0.6367, 0.7998, 0.7817], ["O", 0.9965, 0.3259, 0.9131], ["O", 0.0149, 0.2284, 0.7577], ["O", 0.6542, 0.6544, 0.9142], ["O", 0.3259, 0.4944, 0.6878], ["Zn", 0.6734, 0.005, 0.6589], ["Zn", 0.8207, 0.8268, 0.9343], ["O", 0.542, 0.8884, 0.69], ["Zn", 0.0179, 0.6745, 0.6589], ["O", 0.6716, 0.3332, 0.9594], ["Zn", 0.9372, 0.0304, 0.7734], ["Zn", 0.8481, 0.8551, 0.6607], ["Zn", 0.9371, 0.5222, 0.7188], ["Zn", 0.6912, 0.0035, 0.8926], ["O", 0.4616, 0.0908, 0.8617], ["O", 0.1546, 0.3125, 0.641], ["Zn", 0.6107, 0.0286, 0.7774], ["Zn", 0.5046, 0.7082, 0.6635], ["O", 0.7237, 0.6912, 0.7875], ["Zn", 0.203, 0.9858, 0.7779], ["O", 0.328, 0.054, 0.8087], ["O", 0.167, 0.8381, 0.6387], ["O", 0.4653, 0.1689, 0.7358], ["O", 0.8535, 0.0104, 0.6865], ["Hf", 0.1438, 0.828, 0.7169], ["O", 0.5219, 0.8419, 0.9077], ["O", 0.0101, 0.0082, 0.6393], ["O", 0.1902, 0.1484, 0.9153], ["O", 0.181, 0.9, 0.8632], ["O", 0.2264, 0.6361, 0.905], ["O", 0.8229, 0.6641, 0.9606], ["O", 0.3488, 0.691, 0.6418], ["Zn", 0.6449, 0.6458, 0.8736], ["O", 0.6378, 0.1452, 0.8097], ["O", 0.8275, 0.7097, 0.8562], ["O", 0.5081, 0.0125, 0.6391], ["Hf", 0.5291, 0.23, 0.8259], ["Zn", 0.9736, 0.6577, 0.9396], ["O", 0.0201, 0.8566, 0.6873], ["Hf", 0.3168, 0.4025, 0.8381], ["O", 0.7799, 0.4865, 0.6919], ["Hf", 0.6624, 0.5242, 0.6643], ["O", 0.4883, 0.4813, 0.9581], ["O", 0.6625, 0.3566, 0.6403], ["Zn", 0.2991, 0.1887, 0.7281], ["O", 0.6307, 0.5208, 0.7401], ["Hf", 0.2999, 0.1096, 0.8827], ["Zn", 0.3385, 0.9266, 0.8363], ["O", 0.7905, 0.3669, 0.7468], ["Zn", 0.9897, 0.8676, 0.8742], ["O", 0.3443, 0.3622, 0.747], ["Hf", 0.1996, 0.385, 0.7724], ["O", 0.6804, 0.1677, 0.9129], ["Zn", 0.8349, 0.535, 0.8685], ["O", 0.3762, 0.2685, 0.8495], ["O", 0.1538, 0.3598, 0.8615], ["O", 0.319, 0.9674, 0.6873], ["Zn", 0.6661, 0.5044, 0.9376], ["O", 0.155, 0.8134, 0.9615], ["Zn", 0.6121, 0.2508, 0.8861], ["Zn", 0.8433, 0.3461, 0.6652], ["O", 0.6226, 0.1992, 0.691], ["Zn", 0.3665, 0.8385, 0.9331], ["Zn", 0.8808, 0.7441, 0.8137], ["Zn", 0.6976, 0.9003, 0.7181], ["Hf", 0.8366, 0.3329, 0.9339], ["O", 0.264, 0.5412, 0.74], ["Zn", 0.511, 0.1763, 0.656], ["Zn", 0.1743, 0.7389, 0.8781], ["O", 0.9589, 0.3619, 0.7017], ["O", 0.8397, 0.1828, 0.9622], ["Zn", 0.4072, 0.7052, 0.8795], ["O", 0.3259, 0.8666, 0.7384], ["Zn", 0.759, 0.0844, 0.8266], ["Zn", 0.4963, 0.1538, 0.9408], ["O", 0.0194, 0.9351, 0.7979], ["O", 0.158, 0.0001, 0.7399], ["Zn", 0.3353, 0.3057, 0.9406]]}, "structure_after_r2scan": {"lattice_angstrom": [[9.567, 5.524, 0.0], [-9.567, 5.524, 0.0], [0.0, 0.0, 46.674]], "sites_fractional": [["Ga", 0.9976, 0.501, 0.6028], ["Ga", 0.1654, 0.8336, 0.5997], ["Ga", 0.0014, 0.0028, 0.6002], ["Ga", 0.1636, 0.3334, 0.6012], ["Ga", 0.3341, 0.6703, 0.6026], ["Ga", 0.3332, 0.1684, 0.6007], ["Ga", 0.4962, 0.4987, 0.6002], ["Ga", 0.6669, 0.8356, 0.6007], ["Ga", 0.5012, 0.0026, 0.5997], ["Ga", 0.6673, 0.3395, 0.6007], ["Ga", 0.8331, 0.6695, 0.6009], ["Ga", 0.8317, 0.1711, 0.6017], ["N", 0.1659, 0.6657, 0.5879], ["N", 0.3329, 0.0021, 0.5871], ["N", 0.1682, 0.1695, 0.587], ["N", 0.3305, 0.5016, 0.5881], ["N", 0.5005, 0.8352, 0.587], ["N", 0.4985, 0.3338, 0.5868], ["N", 0.6647, 0.6666, 0.5876], ["N", 0.8339, 0.0046, 0.5876], ["N", 0.6676, 0.1723, 0.5873], ["N", 0.8338, 0.5043, 0.5872], ["N", 0.9983, 0.8344, 0.587], ["N", 0.9989, 0.3356, 0.588], ["Ga", 0.1666, 0.6658, 0.546], ["Ga", 0.3334, 0.0005, 0.5454], ["Ga", 0.1672, 0.1673, 0.5454], ["Ga", 0.3326, 0.5005, 0.546], ["Ga", 0.4998, 0.8331, 0.5455], ["Ga", 0.4999, 0.3332, 0.5453], ["Ga", 0.6666, 0.6667, 0.5456], ["Ga", 0.8334, 0.0009, 0.5458], ["Ga", 0.6672, 0.1677, 0.5455], ["Ga", 0.8338, 0.5007, 0.5457], ["Ga", 0.9995, 0.8332, 0.5453], ["Ga", 0.9998, 0.3339, 0.546], ["N", 0.0, 0.5, 0.5318], ["N", 0.1667, 0.8333, 0.5318], ["N", 0.0, 0.0, 0.5318], ["N", 0.1667, 0.3333, 0.5318], ["N", 0.3333, 0.6667, 0.5318], ["N", 0.3333, 0.1667, 0.5318], ["N", 0.5, 0.5, 0.5318], ["N", 0.6667, 0.8333, 0.5318], ["N", 0.5, 0.0, 0.5318], ["N", 0.6667, 0.3333, 0.5318], ["N", 0.8333, 0.6667, 0.5318], ["N", 0.8333, 0.1667, 0.5318], ["Ga", 0.0, 0.5, 0.4899], ["Ga", 0.1667, 0.8333, 0.4899], ["Ga", 0.0, 0.0, 0.4899], ["Ga", 0.1667, 0.3333, 0.4899], ["Ga", 0.3333, 0.6667, 0.4899], ["Ga", 0.3333, 0.1667, 0.4899], ["Ga", 0.5, 0.5, 0.4899], ["Ga", 0.6667, 0.8333, 0.4899], ["Ga", 0.5, 0.0, 0.4899], ["Ga", 0.6667, 0.3333, 0.4899], ["Ga", 0.8333, 0.6667, 0.4899], ["Ga", 0.8333, 0.1667, 0.4899], ["N", 0.1667, 0.6667, 0.4761], ["N", 0.3333, 1.0, 0.4761], ["N", 0.1667, 0.1667, 0.4761], ["N", 0.3333, 0.5, 0.4761], ["N", 0.5, 0.8333, 0.4761], ["N", 0.5, 0.3333, 0.4761], ["N", 0.6667, 0.6667, 0.4761], ["N", 0.8333, 1.0, 0.4761], ["N", 0.6667, 0.1667, 0.4761], ["N", 0.8333, 0.5, 0.4761], ["N", 0.0, 0.8333, 0.4761], ["N", 1.0, 0.3333, 0.4761], ["Ga", 0.1667, 0.6667, 0.4342], ["Ga", 0.3333, 1.0, 0.4342], ["Ga", 0.1667, 0.1667, 0.4342], ["Ga", 0.3333, 0.5, 0.4342], ["Ga", 0.5, 0.8333, 0.4342], ["Ga", 0.5, 0.3333, 0.4342], ["Ga", 0.6667, 0.6667, 0.4342], ["Ga", 0.8333, 1.0, 0.4342], ["Ga", 0.6667, 0.1667, 0.4342], ["Ga", 0.8333, 0.5, 0.4342], ["Ga", 0.0, 0.8333, 0.4342], ["Ga", 1.0, 0.3333, 0.4342], ["N", 0.0, 0.5, 0.4205], ["N", 0.1667, 0.8333, 0.4205], ["N", 0.0, 0.0, 0.4205], ["N", 0.1667, 0.3333, 0.4205], ["N", 0.3333, 0.6667, 0.4205], ["N", 0.3333, 0.1667, 0.4205], ["N", 0.5, 0.5, 0.4205], ["N", 0.6667, 0.8333, 0.4205], ["N", 0.5, 0.0, 0.4205], ["N", 0.6667, 0.3333, 0.4205], ["N", 0.8333, 0.6667, 0.4205], ["N", 0.8333, 0.1667, 0.4205], ["Ga", 0.0, 0.5, 0.3786], ["Ga", 0.1667, 0.8333, 0.3786], ["Ga", 0.0, 0.0, 0.3786], ["Ga", 0.1667, 0.3333, 0.3786], ["Ga", 0.3333, 0.6667, 0.3786], ["Ga", 0.3333, 0.1667, 0.3786], ["Ga", 0.5, 0.5, 0.3786], ["Ga", 0.6667, 0.8333, 0.3786], ["Ga", 0.5, 0.0, 0.3786], ["Ga", 0.6667, 0.3333, 0.3786], ["Ga", 0.8333, 0.6667, 0.3786], ["Ga", 0.8333, 0.1667, 0.3786], ["N", 0.1667, 0.6667, 0.3648], ["N", 0.3333, 1.0, 0.3648], ["N", 0.1667, 0.1667, 0.3648], ["N", 0.3333, 0.5, 0.3648], ["N", 0.5, 0.8333, 0.3648], ["N", 0.5, 0.3333, 0.3648], ["N", 0.6667, 0.6667, 0.3648], ["N", 0.8333, 1.0, 0.3648], ["N", 0.6667, 0.1667, 0.3648], ["N", 0.8333, 0.5, 0.3648], ["N", 0.0, 0.8333, 0.3648], ["N", 1.0, 0.3333, 0.3648], ["H", 0.3333, 1.0, 0.343], ["H", 0.1667, 0.1667, 0.343], ["H", 0.3333, 0.5, 0.343], ["H", 0.5, 0.8333, 0.343], ["H", 0.6667, 0.6667, 0.343], ["H", 0.6667, 0.1667, 0.343], ["H", 0.8333, 0.5, 0.343], ["H", 0.0, 0.8333, 0.343], ["H", 1.0, 0.3333, 0.343], ["Ga", 0.0019, 0.4995, 0.9998], ["Ga", 0.1656, 0.8273, 0.0014], ["Ga", 0.0007, 0.9989, 0.0018], ["Ga", 0.1698, 0.3324, 0.9988], ["Ga", 0.3379, 0.6671, 0.9985], ["Ga", 0.3335, 0.1623, 0.0022], ["Ga", 0.4986, 0.495, 0.9982], ["Ga", 0.6689, 0.8308, 0.0007], ["Ga", 0.5001, 0.9972, 0.0001], ["Ga", 0.6682, 0.3325, 0.9995], ["Ga", 0.8324, 0.6653, 0.9999], ["Ga", 0.8352, 0.1681, 0.0018], ["N", 0.17, 0.6628, 0.0136], ["N", 0.3333, 0.9947, 0.0144], ["N", 0.1683, 0.1675, 0.0144], ["N", 0.3353, 0.4994, 0.0127], ["N", 0.5016, 0.8318, 0.0136], ["N", 0.5016, 0.3319, 0.0134], ["N", 0.664, 0.6616, 0.0135], ["N", 0.8339, 0.9997, 0.0143], ["N", 0.666, 0.1656, 0.0139], ["N", 0.8351, 0.4988, 0.0134], ["N", 0.9995, 0.8307, 0.0144], ["N", 0.0044, 0.3344, 0.0136], ["Ga", 0.1675, 0.6658, 0.0554], ["Ga", 0.3335, 0.9991, 0.0559], ["Ga", 0.1669, 0.1675, 0.0559], ["Ga", 0.3338, 0.5001, 0.0548], ["Ga", 0.4998, 0.8329, 0.0554], ["Ga", 0.5009, 0.3341, 0.0554], ["Ga", 0.6659, 0.6655, 0.0553], ["Ga", 0.8331, 0.9998, 0.0559], ["Ga", 0.6661, 0.1667, 0.0556], ["Ga", 0.8336, 0.4999, 0.0553], ["Ga", 0.9997, 0.8327, 0.0559], ["Ga", 0.0014, 0.3341, 0.0555], ["N", 0.0, 0.5, 0.0694], ["N", 0.1667, 0.8333, 0.0694], ["N", 0.0, 0.0, 0.0694], ["N", 0.1667, 0.3333, 0.0694], ["N", 0.3333, 0.6667, 0.0694], ["N", 0.3333, 0.1667, 0.0694], ["N", 0.5, 0.5, 0.0694], ["N", 0.6667, 0.8333, 0.0694], ["N", 0.5, 0.0, 0.0694], ["N", 0.6667, 0.3333, 0.0694], ["N", 0.8333, 0.6667, 0.0694], ["N", 0.8333, 0.1667, 0.0694], ["Ga", 0.0, 0.5, 0.1113], ["Ga", 0.1667, 0.8333, 0.1113], ["Ga", 0.0, 0.0, 0.1113], ["Ga", 0.1667, 0.3333, 0.1113], ["Ga", 0.3333, 0.6667, 0.1113], ["Ga", 0.3333, 0.1667, 0.1113], ["Ga", 0.5, 0.5, 0.1113], ["Ga", 0.6667, 0.8333, 0.1113], ["Ga", 0.5, 0.0, 0.1113], ["Ga", 0.6667, 0.3333, 0.1113], ["Ga", 0.8333, 0.6667, 0.1113], ["Ga", 0.8333, 0.1667, 0.1113], ["N", 0.1667, 0.6667, 0.125], ["N", 0.3333, 1.0, 0.125], ["N", 0.1667, 0.1667, 0.125], ["N", 0.3333, 0.5, 0.125], ["N", 0.5, 0.8333, 0.125], ["N", 0.5, 0.3333, 0.125], ["N", 0.6667, 0.6667, 0.125], ["N", 0.8333, 1.0, 0.125], ["N", 0.6667, 0.1667, 0.125], ["N", 0.8333, 0.5, 0.125], ["N", 0.0, 0.8333, 0.125], ["N", 1.0, 0.3333, 0.125], ["Ga", 0.1667, 0.6667, 0.1669], ["Ga", 0.3333, 1.0, 0.1669], ["Ga", 0.1667, 0.1667, 0.1669], ["Ga", 0.3333, 0.5, 0.1669], ["Ga", 0.5, 0.8333, 0.1669], ["Ga", 0.5, 0.3333, 0.1669], ["Ga", 0.6667, 0.6667, 0.1669], ["Ga", 0.8333, 1.0, 0.1669], ["Ga", 0.6667, 0.1667, 0.1669], ["Ga", 0.8333, 0.5, 0.1669], ["Ga", 0.0, 0.8333, 0.1669], ["Ga", 1.0, 0.3333, 0.1669], ["N", 0.0, 0.5, 0.1807], ["N", 0.1667, 0.8333, 0.1807], ["N", 0.0, 0.0, 0.1807], ["N", 0.1667, 0.3333, 0.1807], ["N", 0.3333, 0.6667, 0.1807], ["N", 0.3333, 0.1667, 0.1807], ["N", 0.5, 0.5, 0.1807], ["N", 0.6667, 0.8333, 0.1807], ["N", 0.5, 0.0, 0.1807], ["N", 0.6667, 0.3333, 0.1807], ["N", 0.8333, 0.6667, 0.1807], ["N", 0.8333, 0.1667, 0.1807], ["Ga", 0.0, 0.5, 0.2226], ["Ga", 0.1667, 0.8333, 0.2226], ["Ga", 0.0, 0.0, 0.2226], ["Ga", 0.1667, 0.3333, 0.2226], ["Ga", 0.3333, 0.6667, 0.2226], ["Ga", 0.3333, 0.1667, 0.2226], ["Ga", 0.5, 0.5, 0.2226], ["Ga", 0.6667, 0.8333, 0.2226], ["Ga", 0.5, 0.0, 0.2226], ["Ga", 0.6667, 0.3333, 0.2226], ["Ga", 0.8333, 0.6667, 0.2226], ["Ga", 0.8333, 0.1667, 0.2226], ["N", 0.1667, 0.6667, 0.2363], ["N", 0.3333, 1.0, 0.2363], ["N", 0.1667, 0.1667, 0.2363], ["N", 0.3333, 0.5, 0.2363], ["N", 0.5, 0.8333, 0.2363], ["N", 0.5, 0.3333, 0.2363], ["N", 0.6667, 0.6667, 0.2363], ["N", 0.8333, 1.0, 0.2363], ["N", 0.6667, 0.1667, 0.2363], ["N", 0.8333, 0.5, 0.2363], ["N", 0.0, 0.8333, 0.2363], ["N", 1.0, 0.3333, 0.2363], ["H", 0.3333, 1.0, 0.2581], ["H", 0.1667, 0.1667, 0.2581], ["H", 0.3333, 0.5, 0.2581], ["H", 0.5, 0.8333, 0.2581], ["H", 0.6667, 0.6667, 0.2581], ["H", 0.6667, 0.1667, 0.2581], ["H", 0.8333, 0.5, 0.2581], ["H", 0.0, 0.8333, 0.2581], ["H", 1.0, 0.3333, 0.2581], ["O", 0.3484, 0.6692, 0.958], ["O", 0.4651, 0.2546, 0.909], ["Hf", 0.4643, 0.5401, 0.722], ["O", 0.0018, 0.4991, 0.9594], ["Zn", 0.8167, 0.7073, 0.7491], ["O", 0.3374, 0.743, 0.847], ["O", 0.5703, 0.3551, 0.7947], ["O", 0.8229, 0.103, 0.8627], ["Zn", 0.6829, 0.0013, 0.9457], ["O", 0.4914, 0.3746, 0.6925], ["O", 0.6187, 0.6543, 0.6879], ["Zn", 0.5216, 0.6735, 0.9397], ["Zn", 0.0384, 0.5388, 0.8185], ["Zn", 0.1626, 0.5028, 0.7011], ["O", 0.9958, 0.8234, 0.9155], ["Hf", 0.629, 0.3471, 0.7222], ["Zn", 0.3582, 0.6627, 0.8121], ["O", 0.0221, 0.5473, 0.8596], ["Hf", 0.1551, 0.9746, 0.9402], ["O", 0.4768, 0.8272, 0.7888], ["O", 0.67, 0.0557, 0.7384], ["O", 0.1867, 0.1683, 0.6927], ["O", 0.8544, 0.0122, 0.9159], ["Zn", 0.0878, 0.4427, 0.8814], ["O", 0.8545, 0.897, 0.7393], ["O", 0.6767, 0.8404, 0.6402], ["Zn", 0.9969, 0.1454, 0.8823], ["Zn", 0.9821, 0.1551, 0.6586], ["Zn", 0.3736, 0.7328, 0.7533], ["O", 0.773, 0.9965, 0.7935], ["Zn", 0.0961, 0.0774, 0.8248], ["O", 0.0109, 0.0043, 0.9626], ["Zn", 0.3374, 0.8467, 0.6572], ["Zn", 0.7645, 0.4017, 0.7866], ["O", 0.3382, 0.1737, 0.6416], ["O", 0.1894, 0.2526, 0.8056], ["O", 0.8321, 0.491, 0.9119], ["Zn", 0.1754, 0.5028, 0.9409], ["O", 0.5074, 0.9963, 0.9601], ["Hf", 0.3119, 0.3277, 0.6659], ["Zn", 0.0047, 0.0053, 0.7112], ["O", 0.9786, 0.6894, 0.7409], ["O", 0.1228, 0.6574, 0.6951], ["O", 0.1657, 0.5099, 0.7988], ["O", 0.3082, 0.969, 0.9154], ["O", 0.3273, 0.1425, 0.963], ["O", 0.6752, 0.3596, 0.8535], ["O", 0.8276, 0.6742, 0.6418], ["Zn", 0.8643, 0.2293, 0.7349], ["Zn", 0.0031, 0.1643, 0.941], ["O", 0.0868, 0.0483, 0.8643], ["O", 0.5493, 0.7282, 0.741], ["O", 0.6747, 0.8332, 0.9612], ["O", 0.897, 0.5665, 0.805], ["O", 0.9754, 0.4978, 0.6416], ["Zn", 0.1716, 0.9983, 0.6607], ["O", 0.3985, 0.5115, 0.8008], ["Zn", 0.5566, 0.5089, 0.7828], ["O", 0.4617, 0.5644, 0.8613], ["O", 0.1752, 0.3325, 0.9584], ["O", 0.8276, 0.1782, 0.6421], ["O", 0.4845, 0.4799, 0.64], ["Hf", 0.4917, 0.0151, 0.7141], ["Zn", 0.6409, 0.8028, 0.7818], ["O", 0.9987, 0.3242, 0.9142], ["O", 0.0143, 0.2243, 0.7574], ["O", 0.6573, 0.654, 0.9141], ["O", 0.3253, 0.4932, 0.688], ["Zn", 0.6741, 0.004, 0.6589], ["Zn", 0.8239, 0.8282, 0.9333], ["O", 0.5432, 0.8875, 0.6899], ["Zn", 0.0211, 0.6711, 0.6599], ["O", 0.6728, 0.3323, 0.9594], ["Zn", 0.9366, 0.0244, 0.7721], ["Zn", 0.8491, 0.8539, 0.6608], ["Zn", 0.9371, 0.5196, 0.7204], ["Zn", 0.6921, 0.0016, 0.8916], ["O", 0.4654, 0.0802, 0.8616], ["O", 0.1558, 0.3106, 0.641], ["Zn", 0.6131, 0.0295, 0.7785], ["Zn", 0.5042, 0.7063, 0.6637], ["O", 0.7249, 0.692, 0.7875], ["Zn", 0.2085, 0.9878, 0.7807], ["O", 0.3575, 0.0374, 0.8059], ["O", 0.1665, 0.8352, 0.6391], ["O", 0.4677, 0.1683, 0.7357], ["O", 0.8547, 0.0096, 0.6865], ["Hf", 0.1455, 0.8279, 0.7181], ["O", 0.5264, 0.8403, 0.9082], ["O", 0.0109, 0.0064, 0.6395], ["O", 0.1914, 0.1427, 0.914], ["O", 0.1856, 0.8843, 0.863], ["O", 0.2313, 0.6199, 0.9039], ["O", 0.8244, 0.6631, 0.9607], ["O", 0.3502, 0.6915, 0.6418], ["Zn", 0.649, 0.6314, 0.8735], ["O", 0.6758, 0.1817, 0.8063], ["O", 0.8296, 0.6962, 0.8559], ["O", 0.5086, 0.0119, 0.6392], ["Hf", 0.5286, 0.2191, 0.8255], ["Zn", 0.9752, 0.6565, 0.9396], ["O", 0.0241, 0.8576, 0.688], ["Hf", 0.3173, 0.389, 0.8386], ["O", 0.7806, 0.4856, 0.6923], ["Hf", 0.6624, 0.5222, 0.6644], ["O", 0.4896, 0.4807, 0.9577], ["O", 0.6602, 0.3559, 0.6403], ["Zn", 0.2995, 0.1849, 0.7289], ["O", 0.6293, 0.5193, 0.7404], ["Hf", 0.297, 0.0942, 0.8814], ["Zn", 0.3458, 0.9128, 0.8358], ["O", 0.7881, 0.3614, 0.7471], ["Zn", 0.9928, 0.8479, 0.874], ["O", 0.3445, 0.3604, 0.747], ["Hf", 0.1987, 0.3803, 0.7721], ["O", 0.6834, 0.1636, 0.9132], ["Zn", 0.8383, 0.5217, 0.8677], ["O", 0.3717, 0.2499, 0.8486], ["O", 0.1537, 0.3354, 0.8626], ["O", 0.3206, 0.9665, 0.6876], ["Zn", 0.6693, 0.5056, 0.9377], ["O", 0.1545, 0.8132, 0.9619], ["Zn", 0.6094, 0.2419, 0.8862], ["Zn", 0.8412, 0.3436, 0.6662], ["O", 0.6257, 0.1991, 0.691], ["Zn", 0.3686, 0.8375, 0.9329], ["Zn", 0.878, 0.7286, 0.8129], ["Zn", 0.6979, 0.8971, 0.7176], ["Hf", 0.8383, 0.3325, 0.9338], ["O", 0.2673, 0.5413, 0.7405], ["Zn", 0.511, 0.1751, 0.6564], ["Zn", 0.1808, 0.7207, 0.8762], ["O", 0.9593, 0.3613, 0.7024], ["O", 0.8392, 0.1798, 0.9623], ["Zn", 0.4157, 0.6932, 0.8807], ["O", 0.329, 0.8659, 0.7386], ["Zn", 0.7787, 0.103, 0.8256], ["Zn", 0.4963, 0.1519, 0.9409], ["O", 0.0189, 0.9274, 0.798], ["O", 0.1603, 0.9984, 0.7419], ["Zn", 0.3383, 0.3031, 0.9391]]}, "definitions": "The barrier for holes is the channel's valence edge less the insulator's, and that for electrons is the insulator's conduction edge less the channel's. By our own rule, the glass's valence edge passes over one filled level for every 20 anions, which in oxides usually puts it 0.2 to 0.7 eV under the highest, and with nitrogen can put it further. Its conduction edge passes over up to as many empty levels that are spread over fewer than ten atoms.", "run_times": ["r²SCAN and HSE06 on the channel's crystal (4 atoms): 11 s on 16 vCPUs (Intel Xeon).", "melt, quench and vibrations of the glass with PET-MAD, 6 runs (132 atoms): 2,299 to 7,343 s each on 4 vCPUs (AMD EPYC).", "r²SCAN relaxation of the glass in the DFT code, 6 runs (132 atoms): 140 to 523 s each on 16 vCPUs (AMD EPYC, Intel Xeon).", "levels of the glass in the DFT code, once with HSE06 and twice with dielectric-dependent PBE0, 6 runs (132 atoms): 691 to 1,113 s each on 16 vCPUs (AMD EPYC, Intel Xeon).", "melt and quench of the insulator on the channel with PET-MAD, 10 runs (309 atoms): 831 to 2,383 s each on 16 vCPUs (AMD EPYC, Intel Xeon).", "r²SCAN relaxation of the stack in the DFT code, 10 runs (399 atoms): 593 to 1,968 s each on 16 vCPUs (AMD EPYC, Intel Xeon)."]}